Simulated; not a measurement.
{"material": "amorphous SiO₂/largely crystalline HfO₂ with an oxide layer of 75% V and 25% La", "family": "dipole layers between amorphous silica and largely crystalline hafnia", "design": {"dopant": "La", "codopant": "V", "share": 75}, "added_cations_1e14_per_cm2": {"La": 1.81, "V": 5.44}, "method": "Learned potentials made this structure. NEP89 quenched the two films, and PET-MAD relaxed them, and then, with every mass set to 25 u, melted the middle of the stack at 5000 K, held it at 3200 K for 4.5 ps, cooled it to 1400 K in 9 ps and then to 100 K, and relaxed it. r²SCAN at 500 eV (PAW, Γ point, dipole correction) then relaxed it for up to 12 steps, towards 0.12 eV/Å. Atoms tagged 0 stayed where the potentials put them, and those tagged 2 moved as one body. The undoped stacks' and crystalline oxides' values were calculated beforehand in the DFT code, with the same PAW files. A threshold shift is the vacuum step of a blank, which is the same stack with a layer of HfO₂, less this stack's.", "check_against_measurements": "This method missed its check: for six elements, differences between mean shifts were 0.32 V off, where 0.25 was allowed and predicting no change gives 0.44. That supports a large change's direction, and not its size. The other quantities are unchecked. No measured shift was compared for V.", "limits": "There is no silicon channel, gate metal or fixed charge, and the layer was put at the interface by hand. The potentials have no explicit long-range electrostatics. PET-MAD's energies favour large dipoles more than r²SCAN's do, so it probably exaggerates differences between layers. The slab's free faces can set its gap. The melt's height is fixed by an assumed volume for each oxide, which the added thickness mostly repeats.", "note": "This is one small glass. Its step scatters from glass to glass by 0.6 to 1.2 V, depending on the layer, so only the mean of many is a prediction. A state's shares are as the DFT code divides it among the atoms, and another division would give other shares.", "zero_of_the_shifts": "The blank only adds HfO₂ to HfO₂, which should shift nothing, yet its vacuum step lies 0.26 ± 0.05 V from that of the stack with no layer, for an unknown cause. So the zero of these shifts is unsure by about that much, and those from the blank were mostly more negative than the measured ones.", "threshold_shift_of_all_cells_V": {"mean": -0.343, "standard_error": 0.073, "cells": 127, "mean_from_the_stack_with_no_layer": -0.077}, "r2SCAN": {"vacuum_step_hafnia_less_silica_eV": -2.704, "slab_gap_eV": 1.859, "highest_filled_state_shares": {"Si": 0.05, "O": 0.95, "Hf": 0.0, "V": 0.0, "La": 0.0}, "lowest_empty_state_shares": {"Si": 0.0, "O": 0.29, "Hf": 0.03, "V": 0.68, "La": 0.0}, "threshold_shift_V": 1.163, "largest_force_left_eV_per_angstrom": 0.15, "dopants": {"La": {"effective_coordination_number": 5.64, "oxygen_bond_angstrom": 2.449, "share_of_its_oxygens_on_Si": 0.17, "share_of_its_oxygens_on_Hf": 0.5}, "V": {"effective_coordination_number": 3.58, "oxygen_bond_angstrom": 1.705, "share_of_its_oxygens_on_Si": 0.18, "share_of_its_oxygens_on_Hf": 0.5}}, "Si_O_Si_bridges": 45, "oxygens_on_one_Si": 7, "O_O_bonds": 0}, "structure_from_the_learned_potentials": {"cell_angstrom": [10.5, 10.5, 30.0], "elements": "Si O Si O O O O Si Si Si O Si Si O O O O O Si O O O Si Si O O Si O O Si Si O Si O O O O O Si O O Si O O O O O Si Si O O O O Si Si O O O O O O Si Si O O O O Si O Si O O O Hf Hf O Hf Hf O Hf Hf O O O O O O O O O Hf Hf Hf O O O O O O O Hf Hf Hf Hf O O O O Hf O O O Hf O O Hf O O O O O Hf O O O O O Hf O O O O Hf O Hf Hf Hf Hf O O O O O Hf O O O V V O O O O O La V O O O O O O O La O O V O V V", "tags": "11111001000011011001110101010110000100111000010100101100000111001011101122211121121121111122211112121112121211111212221211212212111211111211122111111111111111111111111111", "positions_angstrom": [[6.243, 6.823, 9.627], [0.529, 10.44, 12.035], [1.469, 4.006, 10.534], [3.552, 2.064, 12.044], [7.303, 0.193, 9.945], [4.228, 0.771, 6.007], [3.615, 0.023, 8.362], [10.335, 6.585, 10.2], [8.544, 1.323, 6.123], [1.654, 8.799, 6.628], [7.317, 7.693, 6.105], [6.32, 3.353, 6.16], [7.787, 5.596, 11.746], [7.011, 2.798, 10.22], [10.498, 6.438, 8.549], [6.482, 5.758, 10.825], [8.864, 6.439, 10.881], [3.289, 8.769, 6.458], [4.272, 9.977, 6.977], [6.496, 8.328, 10.156], [1.483, 3.256, 16.774], [10.035, 8.393, 13.453], [1.027, 1.058, 5.839], [5.782, 2.957, 9.184], [3.034, 5.487, 8.024], [4.528, 2.088, 9.65], [7.544, 6.204, 6.747], [0.276, 8.048, 10.777], [8.376, 9.32, 7.988], [3.792, 1.14, 10.71], [7.732, 2.591, 11.684], [3.107, 3.1, 7.134], [0.102, 6.146, 6.969], [7.594, 2.522, 5.575], [7.888, 10.376, 5.708], [0.824, 2.625, 11.181], [9.104, 5.886, 6.44], [1.35, 9.315, 8.169], [3.475, 3.306, 13.117], [9.974, 0.452, 9.711], [0.637, 5.353, 10.89], [2.081, 4.222, 7.669], [1.308, 1.248, 7.444], [0.946, 4.78, 6.661], [2.177, 1.953, 5.061], [3.056, 4.57, 10.499], [8.712, 1.345, 7.768], [6.323, 9.762, 10.91], [7.343, 9.203, 6.708], [6.665, 4.953, 6.167], [9.037, 1.645, 11.742], [1.139, 9.95, 5.58], [4.781, 10.367, 10.932], [3.938, 5.336, 9.353], [8.544, 0.18, 8.892], [5.803, 9.532, 7.099], [6.145, 2.661, 7.638], [0.892, 7.412, 6.319], [7.179, 6.339, 8.326], [8.278, 4.086, 11.998], [1.274, 3.666, 8.949], [10.459, 1.192, 11.121], [2.012, 0.276, 8.556], [4.918, 3.121, 5.323], [2.334, 4.419, 12.951], [10.025, 1.533, 5.479], [2.252, 0.764, 10.114], [0.63, 8.807, 12.196], [5.236, 4.45, 9.057], [3.613, 2.255, 5.834], [4.609, 6.805, 9.483], [6.769, 9.729, 12.459], [2.084, 9.678, 23.09], [9.09, 8.007, 24.221], [0.351, 5.57, 22.612], [0.311, 6.404, 20.638], [9.104, 2.71, 22.01], [8.897, 2.684, 18.013], [9.1, 4.581, 23.118], [3.881, 4.587, 19.365], [5.656, 7.408, 20.271], [7.341, 6.762, 24.349], [7.413, 6.41, 20.665], [7.334, 3.665, 21.557], [5.589, 1.615, 23.795], [0.52, 9.096, 20.816], [9.114, 9.879, 19.637], [7.058, 3.508, 17.877], [1.904, 7.453, 18.773], [7.37, 1.161, 21.814], [3.832, 0.279, 23.628], [7.333, 0.279, 23.639], [5.588, 8.015, 24.214], [3.281, 4.855, 15.829], [3.889, 3.712, 21.289], [4.16, 3.224, 17.848], [3.953, 9.042, 20.47], [3.843, 9.201, 24.931], [5.42, 5.775, 18.945], [9.091, 1.611, 23.811], [0.378, 0.433, 19.762], [1.807, 8.631, 17.102], [7.379, 0.345, 19.909], [3.851, 5.574, 22.611], [3.768, 6.334, 20.715], [2.09, 1.615, 23.793], [0.906, 1.084, 15.093], [2.08, 7.108, 22.414], [5.808, 1.957, 17.413], [3.832, 1.141, 21.819], [6.039, 9.464, 15.799], [6.977, 8.985, 20.553], [2.031, 2.631, 21.967], [5.601, 4.587, 23.108], [2.022, 10.046, 18.763], [0.33, 0.277, 23.638], [5.581, 7.107, 22.408], [3.841, 6.76, 24.352], [10.432, 9.367, 16.287], [0.336, 9.197, 24.939], [5.523, 1.686, 20.022], [3.733, 0.461, 19.818], [7.33, 9.2, 24.939], [6.299, 8.036, 18.219], [2.1, 4.585, 23.109], [0.341, 6.756, 24.358], [9.329, 7.188, 18.632], [7.356, 5.571, 22.61], [0.348, 3.679, 21.58], [10.384, 1.082, 17.77], [9.132, 1.995, 19.975], [5.59, 9.68, 23.079], [6.529, 0.46, 14.079], [2.03, 4.793, 19.003], [0.509, 5.94, 18.39], [9.116, 7.926, 20.436], [5.645, 2.621, 21.969], [2.087, 8.01, 24.219], [2.44, 9.527, 15.347], [2.112, 1.733, 20.074], [0.323, 1.158, 21.803], [9.094, 7.104, 22.413], [9.084, 9.674, 23.093], [2.156, 8.009, 20.6], [5.084, 0.006, 18.26], [3.84, 8.253, 17.045], [1.979, 8.185, 12.762], [5.326, 9.043, 17.224], [10.06, 0.879, 15.992], [7.52, 1.005, 18.031], [6.768, 1.963, 12.812], [4.652, 6.702, 14.021], [8.38, 7.646, 15.599], [7.272, 6.078, 13.22], [2.32, 6.421, 14.124], [9.326, 8.809, 15.007], [8.584, 10.428, 14.899], [9.552, 4.564, 18.03], [6.266, 5.26, 15.614], [1.061, 6.842, 16.526], [9.154, 2.301, 15.973], [3.058, 2.517, 14.532], [6.192, 1.79, 15.574], [7.431, 5.887, 17.573], [4.419, 0.283, 14.075], [3.612, 1.166, 16.491], [3.067, 0.592, 15.008], [4.927, 4.066, 13.365], [3.0, 3.304, 16.295], [5.786, 5.493, 14.042]]}, "structure_after_r2SCAN": {"cell_angstrom": [10.5, 10.5, 30.0], "elements": "Si O Si O O O O Si Si Si O Si Si O O O O O Si O O O Si Si O O Si O O Si Si O Si O O O O O Si O O Si O O O O O Si Si O O O O Si Si O O O O O O Si Si O O O O Si O Si O O O Hf Hf O Hf Hf O Hf Hf O O O O O O O O O Hf Hf Hf O O O O O O O Hf Hf Hf Hf O O O O Hf O O O Hf O O Hf O O O O O Hf O O O O O Hf O O O O Hf O Hf Hf Hf Hf O O O O O Hf O O O V V O O O O O La V O O O O O O O La O O V O V V", "tags": "11111001000011011001110101010110000100111000010100101100000111001011101122211121121121111122211112121112121211111212221211212212111211111211122111111111111111111111111111", "positions_angstrom": [[6.247, 6.843, 9.58], [0.502, 10.492, 11.985], [1.586, 4.093, 10.731], [3.581, 1.936, 11.955], [7.272, 0.258, 9.892], [4.228, 0.771, 6.007], [3.615, 0.023, 8.362], [10.325, 6.606, 10.165], [8.544, 1.323, 6.123], [1.654, 8.799, 6.628], [7.317, 7.693, 6.105], [6.32, 3.353, 6.16], [7.748, 5.613, 11.72], [7.083, 2.907, 10.118], [10.498, 6.438, 8.549], [6.44, 5.808, 10.819], [8.871, 6.37, 10.857], [3.289, 8.769, 6.458], [4.272, 9.977, 6.977], [6.584, 8.339, 10.051], [1.421, 3.189, 16.469], [10.264, 8.293, 13.293], [1.027, 1.058, 5.839], [5.795, 3.015, 9.154], [3.034, 5.487, 8.024], [4.578, 2.106, 9.639], [7.544, 6.204, 6.747], [0.099, 8.155, 10.604], [8.376, 9.32, 7.988], [3.828, 1.069, 10.59], [7.696, 2.631, 11.601], [3.107, 3.1, 7.134], [0.102, 6.146, 6.969], [7.594, 2.522, 5.575], [7.888, 10.376, 5.708], [0.752, 2.65, 11.11], [9.104, 5.886, 6.44], [1.35, 9.315, 8.169], [3.454, 3.228, 12.902], [9.95, 0.452, 9.714], [0.742, 5.525, 10.974], [2.081, 4.222, 7.669], [1.308, 1.248, 7.444], [0.946, 4.78, 6.661], [2.177, 1.953, 5.061], [3.17, 4.76, 10.548], [8.712, 1.345, 7.768], [6.346, 9.745, 10.798], [7.343, 9.203, 6.708], [6.665, 4.953, 6.167], [8.983, 1.673, 11.732], [1.139, 9.95, 5.58], [4.798, 10.294, 10.838], [3.967, 5.415, 9.311], [8.544, 0.18, 8.892], [5.803, 9.532, 7.099], [6.145, 2.661, 7.638], [0.892, 7.412, 6.319], [7.179, 6.339, 8.326], [8.188, 4.107, 12.064], [1.406, 3.775, 9.075], [10.41, 1.258, 11.086], [2.012, 0.276, 8.556], [4.918, 3.121, 5.323], [2.145, 4.124, 12.543], [10.025, 1.533, 5.479], [2.258, 0.749, 10.099], [0.667, 8.878, 11.946], [5.251, 4.504, 9.015], [3.613, 2.255, 5.834], [4.631, 6.888, 9.405], [6.838, 9.666, 12.327], [2.27, 9.758, 22.59], [9.276, 8.086, 23.721], [0.536, 5.65, 22.112], [0.487, 6.449, 20.149], [9.291, 2.792, 21.526], [9.155, 2.773, 17.548], [9.285, 4.66, 22.618], [4.026, 4.663, 18.887], [5.822, 7.484, 19.788], [7.526, 6.841, 23.848], [7.587, 6.468, 20.168], [7.521, 3.743, 21.069], [5.774, 1.694, 23.295], [0.646, 9.133, 20.401], [9.301, 9.945, 19.143], [7.313, 3.628, 17.473], [2.113, 7.475, 18.295], [7.554, 1.247, 21.326], [4.017, 0.359, 23.128], [7.518, 0.358, 23.139], [5.773, 8.095, 23.714], [3.07, 4.904, 15.453], [4.071, 3.786, 20.796], [4.215, 3.184, 17.422], [4.178, 9.114, 19.988], [4.028, 9.281, 24.431], [5.58, 5.832, 18.485], [9.276, 1.69, 23.311], [0.546, 0.483, 19.318], [1.945, 8.683, 16.637], [7.599, 0.408, 19.442], [4.036, 5.653, 22.111], [3.926, 6.41, 20.225], [2.275, 1.694, 23.293], [0.933, 1.032, 14.606], [2.265, 7.187, 21.914], [6.026, 2.143, 17.119], [4.03, 1.211, 21.315], [6.253, 9.386, 15.383], [7.199, 9.045, 20.103], [2.216, 2.709, 21.468], [5.786, 4.667, 22.608], [2.181, 10.002, 18.473], [0.515, 0.356, 23.138], [5.767, 7.186, 21.908], [4.026, 6.839, 23.851], [10.502, 9.404, 16.012], [0.522, 9.276, 24.439], [5.726, 1.788, 19.524], [3.898, 0.531, 19.32], [7.516, 9.279, 24.439], [6.425, 8.141, 17.818], [2.285, 4.664, 22.609], [0.526, 6.835, 23.858], [9.502, 7.28, 18.172], [7.541, 5.651, 22.11], [0.534, 3.752, 21.095], [10.545, 1.1, 17.338], [9.33, 2.066, 19.514], [5.775, 9.759, 22.579], [6.48, 0.442, 13.827], [2.186, 4.839, 18.528], [0.667, 6.018, 17.937], [9.279, 8.015, 19.965], [5.835, 2.7, 21.473], [2.272, 8.09, 23.719], [2.349, 9.315, 14.731], [2.29, 1.809, 19.587], [0.508, 1.238, 21.319], [9.279, 7.183, 21.913], [9.27, 9.754, 22.593], [2.336, 8.122, 20.087], [5.22, 0.137, 17.745], [3.979, 8.362, 16.59], [2.09, 8.227, 12.243], [5.462, 9.128, 16.794], [10.127, 0.879, 15.576], [7.726, 1.098, 17.592], [6.619, 1.962, 12.586], [4.507, 6.801, 13.719], [8.5, 7.611, 15.34], [7.208, 6.156, 13.174], [2.178, 6.469, 13.568], [9.425, 8.8, 14.749], [8.684, 10.401, 14.576], [9.73, 4.664, 17.539], [6.002, 5.383, 15.435], [1.158, 6.932, 16.079], [9.252, 2.328, 15.533], [3.124, 2.499, 14.362], [6.148, 1.826, 15.295], [7.607, 5.976, 17.137], [4.433, 0.212, 13.882], [3.198, 0.788, 16.231], [2.945, 0.441, 14.653], [4.784, 4.164, 13.134], [2.936, 3.364, 15.987], [5.637, 5.595, 13.834]]}, "run_times": ["melt and quench of 2 cells with the learned potential PET-MAD, 64 runs (170 atoms): 3,049 to 9,246 s each on 4 vCPUs (AMD EPYC).", "r²SCAN relaxation, 128 runs (170 atoms): 120 to 1,245 s each on 16 vCPUs (AMD EPYC, Intel Xeon).", "HSE06 single point, 4 runs (170 atoms): 857 to 1,393 s each on 16 vCPUs (AMD EPYC, Intel Xeon)."]}